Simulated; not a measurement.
{"film": "amorphous Ga–Zn oxide (Ga:Zn = 5:1)", "defect": "one added O", "series": "Added O atoms in amorphous Ga–Zn oxide (Ga:Zn = 5:1), from site to site", "method": "Plane-wave PAW DFT in our DFT code, at the one k-point (¼, ¼, ¼) and at the film's own fixed lattice. r²SCAN found the structures, with the middle of a smooth cutoff at 330 eV in the searches and then at 540 eV. HSE06, DD-PBE0 and HISS are single points at those structures, at 510 eV. DD-PBE0 has 1/ε∞ = 0.309 of exact exchange, by the film's calculated ε∞, and HISS is a double range-separated hybrid. An even number of electrons was relaxed without spin, and then tested for a lower magnetic state in r²SCAN, but in the hybrids only at a peroxide's saddles with a narrow gap. \"HSE06, relaxed\" is no single point, but has each structure converged again in HSE06. At each charge DFT relaxed starting structures about the site. Where a first round of those gave a form of the wanted sort, with an even number of electrons, a learned potential proposed more. The lowest form of that sort was taken, which needn't be the lowest in the cell. Where hops were searched, it then settled, step by step, into any lower minimum that it reaches with its charge kept, either over less than 0.2 eV or, if that minimum is no hop away, by a way no higher than its lowest hop. The film wasn't annealed about it. At −2 the added O is an oxide ion like the rest, and is taken to be the one that is left over when all O are matched to the perfect film's sites by the least movement. At 0 two O are bonded, as a peroxide. The first starts lay within about 3.5 Å of the chosen O, and were followed wherever they relaxed to. The charge −1, which has one hole within 4.2 Å of the added O, was searched from their forms. A single hole counts as trapped if two atoms have at least 0.45 of its spin in r²SCAN, by Hirshfeld's moments. r²SCAN tends to spread a hole, and to distort the film too little about it. It may find none where a hybrid would, and the hybrids' single points may bind one too weakly. That, or a missed form, would make the correlation energy U too low. So a hole was also relaxed in HSE06 directly, with the metals pushed back from one O near the defect, and the spin set there. It began from r²SCAN's lowest minimum, or from the form with no hole, and r²SCAN's starts may include its result. In \"HSE06, relaxed\", levels and comparisons between sites take the lower of the two forms, unless that hole went over 4.2 Å away. Where it's over 0.1 eV the lower, those comparisons leave out the other methods' values that involve this charge, as a film's means always do. They leave out those values in every method where HSE06's hole didn't stay at the defect, and r²SCAN's lies over 0.2 eV above one that spread or went elsewhere. A formation energy has the Fermi level at the same method's conduction edge, counts O from ½O₂ at rest, and has Kumagai and Oba's correction for a charge's images. A level (q/q′) is the Fermi level at which those charges' lowest forms tie. Unless they say otherwise, levels are counted from the same method's conduction edge in the perfect cell, with its atoms at rest, so a positive one is in the band. The valence edge is that cell's highest filled level, and a level under it means that the holes would rather be in the band. Two charges' forms may lie at different places, and what is calculated from both then includes the energy of that move. The edges are from a 2×2×2 mesh through Γ. Electrons that spread over more than a quarter of the atoms are the band's, and give no value. Atoms' charges and spins, lengths and harmonic wavenumbers are r²SCAN's, the last with all but the defect's own atoms held. A free energy adds the ideal gases, those atoms' modes and an O₂'s spin states, less the chosen O's three modes for each O of the film that those atoms include or replace, and no other change in the film's vibrations or edges. To see whether the glass itself had relaxed, each of r²SCAN's forms was undone and relaxed, which can miss a gain. A form one hop away wasn't, and may include one. It's the end of a hop that was recorded, and others may end lower. In, Ga and Zn count as bonded to O, F or N within 2.65, 2.35 and 2.5 Å, and to Cl within 0.35 more. Two anions are bonded within 2.1 Å, or 2.3 with Cl. A metal's count of O leaves out an added O₂. Its bond to O is broken or made if it passes that length by 0.15 Å on both sides. Coordinates are in Å from the middle of the defect's anions, or from the O that has most of a lone hole, as are a form's distances to the chosen site and to other forms. The film's change leaves out any atom that is added or taken out, with its bonds.", "film's_making": "The film is modelled by 8 cubic, periodic and stoichiometric cells of 174 atoms, with no surface and no hydrogen of their own. A learned potential cooled each from a melt, at 10 K/ps from 1,900 to 700 K, at no pressure. r²SCAN relaxed the cells to zero pressure, though a cube keeps a shear stress of about 1 GPa, and aged them: it put a vacancy (neutral, and +2) or a proton at each O, or a hydride beside each metal atom, relaxed, undid that and relaxed again, and kept any form that was over 0.04 eV lower with no O–O or metal–metal bond. A wider search can still find lower ones. A sputtered or ALD film isn't made so, and its structure may differ.", "known_errors": "At 30 sites of ten such defects in three compositions, r²SCAN's search was repeated with up to twice the starts and other random shakes. Of their 55 forms, 51 kept their energy within 0.05 eV. The other four differed by 0.3 to 0.5 eV (20 to 35% of r²SCAN's mean gap), two each way, so a search can miss a lower form. In cells four times as large, relaxed again in r²SCAN at the lower cutoff and with no new search, 55 formation energies moved by 0.13 eV, and 39 levels by 0.12 (root mean squares; both about 9% of that gap). Those of charged added O, of two holes and of two trapped electrons moved by up to 0.5. At the same structures, 16 r²SCAN levels differed in VASP by 0.04 eV, and 47 formation energies by 0.08 (root mean squares; 3 and 6% of that gap). From each method's conduction edge, 27 two-electron levels of added O, and of N, F or Cl in an O's place, lay on average 0.60 eV higher in r²SCAN than in the RPA with G₀W₀'s edge, and 0.42 higher in HSE06 (20 and 14% of G₀W₀'s gap). DD-PBE0's and HISS's differed from the RPA's by 2 and 4% of it (root mean squares).", "lab_check": "No energy or level of this defect in an amorphous film was compared with a measurement, so those and their trends with composition are unchecked. We found no sound measured energy of a peroxide of In, Ga or Zn. In crystals, the enthalpies of making Li₂O₂, SrO₂ and BaO₂ from their metals' oxides and O₂ were compared with measured ones, at 298 K and with r²SCAN's harmonic modes. HSE06's were too high by 0.29 eV for each added O (a root mean square; 49% of their size), which misses our bar of 0.2 eV, DD-PBE0's by 49%, HISS's by 41% and r²SCAN's by 27%. HSE06's changes between metals were off by 17% of the measured changes, within our bar of 50%. HSE06's gap of amorphous InGaZnO₄ is 21% under measured ones, and DD-PBE0's and HISS's are 8 to 9% over.", "cell": {"atoms": "Ga60 Zn12 O102", "side_Å": 12.78, "film's_density_g/cm³": 5.2}, "site": "cell 6, site 141, an O that was chosen at random, apart from its cell's others", "cell's_gap_eV": {"r²SCAN": 2.15, "HSE06": 3.37, "DD-PBE0": 4.68, "HISS": 4.33, "HSE06, relaxed": 3.42}, "calculated_static_permittivity_in_the_correction": 11.0, "charges": [{"charge": "0", "starting_structures": "51", "it_is": "a peroxide ion", "bonds": ["O–O at 1.486 Å"], "its_anions": [{"atom": "O", "its_metals_(and_how_many_O_each_has)": "Ga at 1.88 Å (4 O), Zn at 2.33 Å (6 O)", "Bader_charge_e": -0.72}, {"atom": "O", "its_metals_(and_how_many_O_each_has)": "Ga at 1.96 Å (5 O), Zn at 2.05 Å (6 O)", "Bader_charge_e": -0.72}], "from_the_chosen_site_Å": 2.81, "film's_change": {"furthest_move": "Ga by 0.72 Å", "move_over_0.5_Å": "1 Ga", "bonds_broken": "1 Ga–O", "bonds_made": "1 Ga–O"}, "atoms_within_3.5_Å_xyz": "O 0.00 -0.04 -0.74; O 0.00 0.04 0.74; Zn -0.36 2.01 0.30; Ga -1.53 -0.98 -1.29; Ga 1.56 -0.98 1.38; Ga 2.29 0.89 -1.13; O 2.67 -0.58 -0.04; O -2.34 1.39 0.31; O 1.54 2.32 -0.35; O -2.38 -1.50 0.30; O 0.67 -2.61 0.99; Ga -2.74 -0.03 1.41; O 0.97 -0.33 3.03; O -0.64 -2.42 -1.99; Ga 0.56 -3.11 -0.79; O 1.72 0.34 -2.77; O 0.42 2.56 2.15; O -1.03 1.78 -2.74", "its_own_atoms'_wavenumbers_cm⁻¹": [893, 532, 477, 348, 251, 178], "highest_filled_Kohn–Sham_level,_where_it's_over_the_valence_edge_and_lies_at_the_defect,_from_the_conduction_edge_eV": {"r²SCAN": -1.89, "HSE06": -3.17, "DD-PBE0": -4.52, "HSE06, relaxed": -3.07}, "formation_energy_eV": {"r²SCAN": 1.19, "HSE06": 1.43, "DD-PBE0": 1.45, "HISS": 1.48, "HSE06, relaxed": 1.42}, "to_add_for_a_free_energy_eV": {"against": "0.2 bar of O₂"}}, {"charge": "−1", "starting_structures": "7", "its_anions": [{"atom": "O", "its_metals_(and_how_many_O_each_has)": "Ga at 1.83 Å (5 O), Zn at 1.87 Å (4 O), Ga at 1.89 Å (5 O)", "Bader_charge_e": -1.29, "spin": 0.05}], "atoms_with_at_least_0.1_of_the_hole's_spin": [{"atom": "O", "its_metals_(and_how_many_O_each_has)": "Ga at 1.87 Å (5 O), Ga at 2.04 Å (5 O), Ga at 2.33 Å (5 O)", "Bader_charge_e": -0.89, "spin": 0.65, "is_the_defect's_own_atom": false}, {"atom": "O", "its_metals_(and_how_many_O_each_has)": "Ga at 1.80 Å (4 O), Ga at 1.91 Å (5 O), Ga at 2.12 Å (5 O)", "Bader_charge_e": -1.22, "spin": 0.19, "from_the_first_Å": 2.21, "is_the_defect's_own_atom": false}], "from_the_chosen_site_Å": 1.81, "film's_change": {"furthest_move": "O by 1.27 Å", "move_over_0.5_Å": "2 O", "bonds_broken": "2 Zn–O", "bonds_made": "1 Ga–O"}, "atoms_within_3.5_Å_xyz": "O 0.00 0.00 0.00; Ga 0.69 1.69 0.19; Zn 1.41 -1.22 0.20; Ga -1.80 -0.59 -0.14; O 1.73 1.16 -1.49; O -1.08 -2.35 -0.22; O 0.19 1.87 2.00; O -2.50 0.86 0.88; O -0.66 2.83 -0.40; O -2.16 -0.32 -1.99; O 2.14 -0.52 1.97; O 0.68 -1.22 -2.97; Ga 1.33 0.81 2.92; O 3.21 -0.76 -0.53; O 2.58 2.13 0.59; O 1.52 -3.06 -0.30; Ga -2.47 2.43 -0.02; Ga 1.26 0.58 -3.20", "formation_energy_eV": {"r²SCAN": 0.47, "HSE06": 0.6, "DD-PBE0": 0.01, "HISS": 0.06, "HSE06, relaxed": 0.56}, "of_which_the_images'_correction_in_r²SCAN_eV": 0.14, "the_hole_as_it_relaxed_in_HSE06_directly,_with_that_method's_lengths_and_spins": {"its_anions": [{"atom": "O", "its_metals_(and_how_many_O_each_has)": "Ga at 1.83 Å (5 O), Zn at 1.87 Å (4 O), Ga at 1.89 Å (5 O)"}], "atoms_with_at_least_0.1_of_the_hole's_spin": [{"atom": "O", "its_metals_(and_how_many_O_each_has)": "Ga at 1.86 Å (5 O), Ga at 2.02 Å (5 O)", "spin": 0.71, "is_the_defect's_own_atom": false}, {"atom": "O", "its_metals_(and_how_many_O_each_has)": "Ga at 1.79 Å (4 O), Ga at 1.90 Å (5 O), Ga at 2.14 Å (5 O)", "spin": 0.18, "from_the_first_Å": 2.17, "is_the_defect's_own_atom": false}], "from_the_chosen_site_Å": 1.8, "from_the_other_charges'_forms_Å": {"0": 3.5, "−2": 0.1}, "film's_change": {"furthest_move": "O by 1.23 Å", "move_over_0.5_Å": "2 O", "bonds_broken": "2 Zn–O", "bonds_made": "1 Ga–O"}, "formation_energy_eV": {"HSE06, relaxed": 0.56}}}, {"charge": "−2", "starting_structures": "39", "it_is": "an oxide ion", "its_anions": [{"atom": "O", "its_metals_(and_how_many_O_each_has)": "Ga at 1.85 Å (5 O), Ga at 1.86 Å (5 O), Zn at 1.88 Å (5 O)", "Bader_charge_e": -1.31}], "from_the_chosen_site_Å": 1.72, "film's_change": {"furthest_move": "O by 1.25 Å", "move_over_0.5_Å": "2 O", "bonds_broken": "1 Zn–O", "bonds_made": "2 Ga–O"}, "atoms_within_3.5_Å_xyz": "O 0.00 0.00 0.00; Ga -1.75 -0.55 -0.22; Ga 0.81 1.68 0.04; Zn 1.54 -1.07 -0.09; O 1.95 1.01 -1.39; O -1.10 -2.35 -0.36; O 0.25 1.93 1.87; O -2.48 0.92 0.78; O 2.19 -0.45 1.84; O -0.58 2.82 -0.56; O -2.10 -0.27 -2.08; Ga 1.41 0.88 2.78; O 0.77 -1.12 -3.02; O 1.55 -2.99 -0.43; Ga -2.39 2.48 -0.13; O 2.66 2.19 0.57", "its_own_atoms'_wavenumbers_cm⁻¹": [711, 585, 246], "highest_filled_Kohn–Sham_level,_where_it's_over_the_valence_edge_and_lies_at_the_defect,_from_the_conduction_edge_eV": {"r²SCAN": -1.37, "HSE06": -2.54, "DD-PBE0": -3.84, "HISS": -3.51, "HSE06, relaxed": -2.57}, "formation_energy_eV": {"r²SCAN": -0.93, "HSE06": -1.19, "DD-PBE0": -2.33, "HISS": -2.16, "HSE06, relaxed": -1.24}, "of_which_the_images'_correction_in_r²SCAN_eV": 0.54, "to_add_for_a_free_energy_eV": {"against": "0.2 bar of O₂", "100 °C": 0.4}}], "between_the_charges'_forms_in_r²SCAN_Å": {"0 and −1": 3.5, "0 and −2": 3.5, "−1 and −2": 0.1}, "levels_from_the_conduction_edge_eV": {"(0/−2)": {"r²SCAN": -1.06, "HSE06": -1.31, "DD-PBE0": -1.89, "HISS": -1.82, "HSE06, relaxed": -1.33}, "(0/−1)": {"r²SCAN": -0.71, "HSE06": -0.83, "DD-PBE0": -1.44, "HISS": -1.41, "HSE06, relaxed": -0.86}, "(−1/−2)": {"r²SCAN": -1.4, "HSE06": -1.79, "DD-PBE0": -2.34, "HISS": -2.22, "HSE06, relaxed": -1.8}}, "those_levels_over_the_valence_edge_eV": {"(0/−2)": {"r²SCAN": 1.1, "HSE06": 2.06, "DD-PBE0": 2.79, "HISS": 2.51, "HSE06, relaxed": 2.08}, "(0/−1)": {"r²SCAN": 1.44, "HSE06": 2.54, "DD-PBE0": 3.24, "HISS": 2.91, "HSE06, relaxed": 2.55}, "(−1/−2)": {"r²SCAN": 0.75, "HSE06": 1.58, "DD-PBE0": 2.35, "HISS": 2.1, "HSE06, relaxed": 1.61}}, "correlation_energy_U,_the_second_electron's_level_less_the_first's_eV": {"r²SCAN": -0.69, "HSE06": -0.96, "DD-PBE0": -0.89, "HISS": -0.81, "HSE06, relaxed": -0.94}, "stablest_of_these_charges_at_the_conduction_edge,_before_any_hop": {"r²SCAN": "−2", "HSE06": "−2", "DD-PBE0": "−2", "HISS": "−2", "HSE06, relaxed": "−2"}, "those_methods_agree_on_it": true, "note_on_the_runs": "A run of rough relaxations has up to four, with the time of all and the steps of the longest.", "run_times": ["rough r²SCAN relaxations of a search, in our DFT code, 35 runs (174 to 175 atoms): 137 to 2,345 s each on 4 vCPUs (AMD EPYC, Intel Xeon).", "relaxations with a learned potential, and not DFT, 2 runs (175 atoms): 7 s each on one shared H100.", "r²SCAN relaxation and single point, in our DFT code, 4 runs (174 to 175 atoms): 334 to 588 s each on 8 vCPUs (Intel Xeon).", "single points in HSE06, DD-PBE0, HISS, with the search for lower states, in our DFT code, 4 runs (174 to 175 atoms): 42 to 109 s each on one H100.", "HSE06 relaxation and single point, in our DFT code, 5 runs (174 to 175 atoms): 21 to 47 s each on one H100.", "r²SCAN force constants by finite differences, in our DFT code, 3 runs (174 to 175 atoms): 159 to 420 s each on 8 vCPUs (AMD EPYC).", "the molecule O₂ in each method, in our DFT code (2 atoms): 44 s on one H200.", "single points in r²SCAN, HSE06, DD-PBE0, HISS, with the search for lower states, in our DFT code (174 atoms): 133 s on one H100.", "single points in HSE06, with the search for lower states, in our DFT code (174 atoms): 40 s on one H100."]}